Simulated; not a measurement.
{"formula": "ScPaCl6", "space_group": "C2/m", "property": "Bader charges", "method": {"name": "r²SCAN+rVV10, with Bader's analysis of the density", "program": "our DFT code", "known_error": "In our tests on over 100 crystals, our DFT code's and VASP's mean charges of an element differed by 0.01 e in the median, and by about 0.3 e at most, in perchlorates, where our DFT code's match a calculation with all the electrons."}, "notes": ["A Bader charge is not an oxidation state: in a salt it's usually smaller, and in an alloy it also counts how the atoms share the space.", "Our own script averages the atoms' charges, and gives any maximum of the density on a bond between two like atoms of a non-metal or metalloid to those atoms.", "The values leave out spin–orbit coupling.", "The remaining notes are on the crystal's structure and ground state.", "Few compounds of Pa have been made, so a missing competing phase is likelier than usual.", "A partly filled 5f shell has several states in r²SCAN, and a calculation can end in one that is up to 0.1 eV per atom above the lowest, with another gap and another ranking of the magnetic orders.", "r²SCAN puts the filled 5f levels of protactinium too high and the empty ones too low, so the real gap may be much wider than r²SCAN's, as it was by 1.5 to 2 eV in our tests of three dioxides.", "r²SCAN+rVV10 can choose the wrong magnetic order, or give one to a crystal that really has none."], "caution": "The crystal's structure or ground state is in some doubt; see the notes after the results.", "structure": {"cell": {"a": 6.478, "b": 11.006, "c": 6.453, "beta": 108.27}, "sites": [["Sc", "2a", 0, 0, 0], ["Pa", "2d", 0, 0.5, 0.5], ["Cl", "4i", 0.2487, 0, 0.7639], ["Cl", "8j", 0.2294, 0.1637, 0.2399]], "relaxed_in": "r²SCAN+rVV10", "starting_structure": "a calculated one from the Alexandria database"}, "values": {"mean_charges_e": {"Sc": 1.83, "Pa": 2.36, "Cl": -0.7}, "mean_basin_volumes_Å3": {"Sc": 10.6, "Pa": 20.7, "Cl": 31.1}}, "ground_state": {"method": "r²SCAN+rVV10", "program": "our DFT code", "energy_above_hull_meV_per_atom": 66, "magnetic_order": "antiferromagnetic"}, "notes_on_the_results": {"notes": ["The remaining notes are on the crystal's structure and ground state.", "The ground state's moments on protactinium are the spins alone, without the orbital moments that spin–orbit coupling brings. The real moments on protactinium, and their order, may be quite different, or they may vanish."]}, "run_times": {"this_property": ["Our DFT code, r²SCAN+rVV10 single point with Bader charges (16 atoms, 96 k-points, spin-polarised): 64 s on 16 vCPUs (Intel Xeon)."]}}